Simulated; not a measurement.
{"formula": "AgMnPdO4", "space_group": "Imma", "property": "lattice thermal conductivity", "of": {"temperature_K": 300}, "method": {"name": "the phonons' Boltzmann equation with three-phonon, four-phonon and isotope scattering but none by spins, and wave-like tunnelling between branches, on forces from r²SCAN+U", "program": "The DFT code, phono3py 4.13 and FourPhonon 1.3, with our own scripts for the force constants", "known_error": "In our test of r²SCAN near 300 K on 44 crystals that are bonded in three dimensions, it lay typically 13% above single crystals' measured values and 50% above polycrystals', and one in ten was off by a factor of 2. None of those was a metal or a magnet, or held hydrogen."}, "notes": ["The crystal is taken as perfectly ordered, and any mixing of its elements on one kind of site, as in a solid solution, would usually lower the conductivity, and greatly if their masses differ widely.", "The conductivity is a mean over directions, for the perfect lattice as it is at 0 K, whether or not that survives to this temperature.", "The force constants were fitted to the forces in 100 randomly displaced supercells, with Born charges found by perturbation theory with PBEsol+U, on the crystal as relaxed in that, with a U of 3.9 eV on Mn.", "The forces are those of the antiferromagnetic state that was calculated, at 0 K. Heat that the spins carry is left out, and so is their scattering of phonons. That scattering would lower the lattice's part, above all where the spins are disordered. In our test at 300 K, MnF₂, MnO and MnTe, and NiO and Fe₂O₃ with a U, came out at 0.7 to 1.4 times their measured conductivities, but Cr₂O₃ at 3.4 times.", "The strongest bonds set the cubic forces' share, which says little of a loosely held atom.", "The carriers' medians are weighted by the heat that each mode carries, and that of the free path needn't be the product of the other two. These medians follow whichever modes still carry the heat, so more scattering can raise them.", "Branches are counted from the lowest at each wavevector.", "The phonons' mesh has 630 wavevectors, and a listed mode's share of the heat is that of all its equivalent wavevectors together. The modes nearest Γ also stand for the longer waves that the mesh misses, so their shares, and those of the lowest frequencies, depend on the mesh.", "Tunnelling between branches is in the conductivity, and is left out of the shares of the heat and of the medians.", "The heat capacity and the diffusivity too are the vibrations' alone.", "Wavevectors q are in the reciprocal axes of the conventional cell.", "The remaining notes are on the crystal's structure and ground state.", "In our tests on oxides, the gap in r²SCAN with a U missed measured ones by 0.5 eV on average, and was about as often too wide as too narrow.", "r²SCAN+U can choose the wrong magnetic order, or give one to a crystal that really has none."], "values": {"conductivity_W_per_m_K": 4.6, "conductivity_by_axis_W_per_m_K": {"a": 4.7, "b": 5.9, "c": 3.4}, "isotopically_pure_conductivity_W_per_m_K": 4.7, "conductivity_in_100_nm_grains_W_per_m_K": 3.5, "conductivity_by_axis_within_one_100_nm_grain_W_per_m_K": {"a": 3.7, "b": 4.6, "c": 2.3}, "frequency_below_which_heat_is_carried_in_100_nm_grains_cm-1": {"50%": 100, "90%": 321}, "percent_of_heat_by_the_lowest_three_branches_in_100_nm_grains": 47, "lattice_thermal_diffusivity_mm2_per_s": 1.7, "isochoric_heat_capacity_MJ_per_m3_K": 2.68, "heat_carriers": {"median_free_path_nm": 13, "median_speed_km_per_s": 2.3, "median_lifetime_ps": 6.4, "percent_of_heat_capacity_that_carries_half_the_heat": 2.1}, "frequency_below_which_heat_is_carried_cm-1": {"50%": 59, "90%": 280}, "percent_of_heat_by_frequency_cm-1": {"0 to 50": 41, "50 to 100": 21, "100 to 150": 9, "150 to 200": 10, "200 to 250": 5, "250 to 300": 5, "300 to 350": 3, "350 to 400": 1, "over 400": 5}, "percent_of_heat_by_branch": {"1": 16, "2": 21, "3": 21, "4": 2, "5": 1, "6": 0, "7 to 42": 38}, "modes_that_carry_the_most_heat": [{"branch": 3, "at": "q = (0, 0, 1/5)", "equivalent_wavevectors": 2, "frequency_cm-1": 39, "speed_km_per_s": 5.3, "lifetime_ps": 39, "percent_of_heat": 3.7}, {"branch": 3, "at": "q = (1/9, 0, 0)", "equivalent_wavevectors": 2, "frequency_cm-1": 33, "speed_km_per_s": 4.8, "lifetime_ps": 52, "percent_of_heat": 3.4}, {"branch": 3, "at": "q = (0, 1/7, 0)", "equivalent_wavevectors": 2, "frequency_cm-1": 44, "speed_km_per_s": 5.4, "lifetime_ps": 31, "percent_of_heat": 3.3}, {"branch": 3, "at": "q = (1/9, 1/7, 0)", "equivalent_wavevectors": 4, "frequency_cm-1": 50, "speed_km_per_s": 4.9, "lifetime_ps": 20, "percent_of_heat": 2.7}, {"branch": 3, "at": "q = (0, 1/7, 1/5)", "equivalent_wavevectors": 4, "frequency_cm-1": 59, "speed_km_per_s": 4.9, "lifetime_ps": 14, "percent_of_heat": 2.0}, {"branch": 2, "at": "q = (0, 1/7, 0)", "equivalent_wavevectors": 2, "frequency_cm-1": 21, "speed_km_per_s": 2.6, "lifetime_ps": 70, "percent_of_heat": 1.8}, {"branch": 2, "at": "q = (0, 0, 1/5)", "equivalent_wavevectors": 2, "frequency_cm-1": 19, "speed_km_per_s": 2.5, "lifetime_ps": 80, "percent_of_heat": 1.7}, {"branch": 3, "at": "q = (1/9, 1/7, 1/5)", "equivalent_wavevectors": 8, "frequency_cm-1": 61, "speed_km_per_s": 4.0, "lifetime_ps": 9.7, "percent_of_heat": 1.6}], "heat_capacity_weighted_anharmonic_linewidth_percent_of_frequency": 2.0, "cubic_forces_at_classical_thermal_displacements_percent_of_harmonic": 16, "four_phonon_percent_of_heat_carrying_phonons_scattering": 7, "tunnelling_percent_of_conductivity": 7}, "structure": {"cell": {"a": 5.892, "b": 6.247, "c": 9.224}, "sites": [["Ag", "4e", 0, 0.25, 0.6482], ["Mn", "4c", 0.25, 0.25, 0.25], ["Pd", "4a", 0, 0, 0], ["O", "8h", 0, 0.0461, 0.219], ["O", "8i", 0.2189, 0.25, 0.0096]], "relaxed_in": "r²SCAN+U (U = 1.7 eV on Mn)", "starting_structure": "a calculated one from the Alexandria database"}, "ground_state": {"method": "r²SCAN+U", "program": "dft", "energy_above_hull_meV_per_atom": 63, "magnetic_order": "antiferromagnetic"}, "notes_on_the_results": {"notes": ["The conductivity would be 7% higher without four-phonon scattering, and 1% lower in the relaxation-time approximation.", "Our own correction for the longest sound waves, which phono3py's mesh samples poorly, gives 11% of the conductivity.", "The grains' walls are taken to scatter every phonon. The conductivity in grains includes 0.32 W/(m K) of tunnelling, which was calculated again with the walls' scattering added to the modes' widths. The values by axis within one grain include tunnelling.", "Tunnelling isn't calculated again for the mean values without four-phonon scattering and with one isotope of each element, but is held at 0.31 W/(m K).", "By the fitted force constants, the lowest optical mode at Γ is 82 cm⁻¹, moving the atoms mostly along a, with 97% of its kinetic energy on Ag; and the lowest mode of the waves that double the cell, at q = (0, 1/2, 1/2), is 44 cm⁻¹, moving the atoms mostly along a, with 53% of its kinetic energy on Ag, 18% on Mn, 14% on Pd and 14% on O. A mode can be low because its atoms are heavy, so these shares needn't show which atom is held most loosely.", "A separate calculation of its harmonic spectrum, by frozen waves, found no imaginary mode at its own wavevectors."]}, "run_times": {"this_property": ["Drawing of randomly displaced supercells: 2 s on 4 vCPUs (AMD EPYC).", "r²SCAN+U single point, 104 runs (spin-polarised): from 40 s (42 atoms, 36 k-points) to 6.2 min (70 atoms, 32 k-points) on 16 vCPUs (AMD EPYC), summing to 2.6 h.", "PBEsol+U single point, 4 runs (14 atoms, spin-polarised): from 10 s (32 k-points, light settings) to 18 s (72 k-points) on 4 vCPUs (AMD EPYC), summing to 54 s.", "PBEsol+U single point, 2 runs (14 atoms, spin-polarised): 12 s (256 k-points) and 15 s (240 k-points) on 16 vCPUs (AMD EPYC).", "PBEsol+U search for the lowest filling of the orbitals, 2 runs (14 atoms, 16 k-points, spin-polarised, light settings): 6 to 11 s each on 4 vCPUs (AMD EPYC).", "PBEsol+U relaxation (14 atoms, 5×5×5 k-mesh, spin-polarised, 6 steps): 15 s on 16 vCPUs (AMD EPYC).", "PBEsol+U single point with band energies, 3 runs (14 atoms, 240 k-points, spin-polarised): from 14 s (bands at 68 k-points) to 19 s (bands at 241 k-points) on 16 vCPUs (AMD EPYC), summing to 47 s.", "PBEsol+U DFPT permittivity and Born charges with their ground state (14 atoms, 240 k-points, further k-points of its own for the field's response, spin-polarised): 1.8 min on 16 vCPUs (AMD EPYC).", "phono3py and FourPhonon, phonon Boltzmann transport with three-phonon scattering and randomly sampled four-phonon processes, after a fit of force constants to given forces (14 atoms, 630 three-phonon q-points): 5.9 min on 16 vCPUs (AMD EPYC).", "Together these used 44 vCPU-hours."]}}